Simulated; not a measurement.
{"formula": "La4Al2O9", "space_group": "P2_1/c", "property": "point defect", "of": {"defect": "Si on Al's site", "site": ["Al", "4e", 0.1503, 0.1937, 0.6229]}, "method": {"name": "HSE06 supercell at one k-point, with the atoms held where r²SCAN left them after a search in PBEsol, and corrected for its size", "program": "VASP 6.6.1, with our DFT code for the band gap and the permittivities, and pydefect 0.10.1 for the correction"}, "notes": ["Only the nearest neighbours are listed, so longer bonds may be left out.", "The remaining notes are on the crystal's structure and ground state.", "The gap in r²SCAN is typically 20 to 30% too narrow, by our tests."], "caution": "Some of these results are doubtful; see the notes after them.", "structure": {"cell": {"a": 7.946, "b": 11.087, "c": 11.449, "beta": 109.82}, "sites": [["La", "4e", 0.0246, 0.0943, 0.2922], ["La", "4e", 0.1667, 0.6256, 0.5737], ["La", "4e", 0.3369, 0.1262, 0.9173], ["La", "4e", 0.4721, 0.5811, 0.188], ["Al", "4e", 0.1503, 0.1937, 0.6229], ["Al", "4e", 0.2721, 0.6957, 0.8689], ["O", "4e", 0.0633, 0.7392, 0.8778], ["O", "4e", 0.0703, 0.0079, 0.8981], ["O", "4e", 0.1374, 0.2284, 0.4708], ["O", "4e", 0.2029, 0.0445, 0.6748], ["O", "4e", 0.2694, 0.7172, 0.2388], ["O", "4e", 0.281, 0.2156, 0.2471], ["O", "4e", 0.279, 0.5443, 0.8268], ["O", "4e", 0.4146, 0.7336, 0.0172], ["O", "4e", 0.4252, 0, 0.1064]], "relaxed_in": "r²SCAN", "starting_structure": "a calculated one from the Materials Project"}, "values": {"host_band_gap_eV": 5.71, "stable_charges": null, "transition_levels": [{"charges": "+1/-1", "above_valence_band_eV": null, "below_conduction_band_eV": null}]}, "ground_state": {"method": "r²SCAN", "program": "our DFT code", "energy_above_hull_meV_per_atom": 12, "magnetic_order": "none"}, "notes_on_the_results": {"notes": ["Charges from +1 to −1 were calculated, in a supercell of 120 atoms whose images lie 11.5 Å apart. There, at one mean-value k-point, away from Γ, VASP relaxed 13 defect structures with PBEsol, and then, with r²SCAN, the best at each charge that the defect held. A relaxation stops, often at its first step in the second functional, once it is predicted to gain under 4 meV more in the first or 8 meV in the second, and that gain is counted. One that runs out of steps may have up to 50 meV left. The size correction (after Kumagai and Oba) uses a static permittivity of 13.2 to 17.8 by axis. Of two sites it is on the one that is lowest at a charge of +1, by 0.01 eV in PBEsol. Its other charges were started only there, and on another site its levels may differ.", "VASP then ran HSE06 on three of the defect's structures and on the perfect cell, with the atoms held. Those are the states that were stable in r²SCAN or might become so, and the hybrid hasn't tested any other charge. The valence-band top is the perfect cell's highest level, moved by r²SCAN's step from its k-point to the true top, and the gap of 5.7 eV is HSE06's by our DFT code.", "The study in r²SCAN has these doubts. At a charge of 0 the electron settles on La, whose empty 4f levels r²SCAN puts too low, so that charge's energy and levels aren't settled. Whether a charge more negative than 0 is stable isn't known, since that turns on an energy that this method can't give. The hybrid ran only on its structures, so a level beside a charge of 0 isn't settled here either.", "As the Fermi level rises through the gap, the defect's charge seems to go from +1 to −1. (+1/−1) isn't settled: at a charge of 0, the study in r²SCAN, with self-interaction taken out, traps its electron, and the hybrid binds it less than that study does, and by under 0.6 eV if at all, on a structure from that study. Whatever that state's energy, the charges +1 and −1 cross 5.37 eV above the valence-band top and 0.34 eV below the conduction-band bottom, so the donor level is at least that deep. The charge of −1 may not be stable at all, since the state at a charge of 0 may lie lower.", "Counting from the valence-band top, the study from r²SCAN's energies, in the same gap, has (+1/0) at 5.11 eV; (0/−1) unsettled at 5.51 eV. That study's energy at a charge of 0 isn't plain r²SCAN's, whose self-interaction tends to spread a carrier. The trapped electron's energy is taken from its orbital, as calculated in the same structure without that carrier. Not all of that study's levels are settled.", "At a charge of +1, it has 4 O at 1.63 to 1.65 Å, where Al had 4 O at 1.76 Å. At a charge of −1, it has 3 O at 1.70 Å, where Al had 4 O at 1.76 Å (of which 1 O is now 3.04 Å away), and lies 1.0 Å off the site.", "With self-interaction taken out, the study in r²SCAN traps an electron 0.61 eV from the conduction-band bottom, at a charge of 0. Methods can differ by half an eV or more on such a carrier, even on one structure.", "Much of the conduction-band bottom lies on La, whose 4f levels r²SCAN misplaces, so the defect's levels are less sure than usual.", "These further numbers aren't settled. A state at a charge of 0 isn't counted, since a carrier is bound less than in r²SCAN with its self-interaction taken out. If it is counted, then by HSE06's own states, at +1, 0 and −1, the metastable (+1/0) lies 0.26 eV below the conduction-band bottom.", "HSE06 often makes so wide a gap too narrow, by a few tenths of an eV or, in the widest, by over 2 eV, so levels may lie further from one edge or both than is given, and one just inside the true gap may be missed."], "on_the_method": {"known_error": "Twenty donors' levels were 0.13 eV from measured ones on average, but the eight deeper than 0.1 eV were 0.3 off and the worst 1.2."}}, "run_times": {"this_property": ["Our DFT code, r²SCAN single point (60 atoms, 12 k-points): 15 s on 16 vCPUs (AMD EPYC).", "Our DFT code, HSE06 single point with band energies (60 atoms, 6 k-points, bands at 1 k-point): 7.9 min on 32 vCPUs (AMD EPYC).", "Our DFT code, r²SCAN single point with band energies (60 atoms, 24 k-points, bands at 4 k-points): 22 s on 16 vCPUs (AMD EPYC).", "Our DFT code, r²SCAN DFPT Γ-point phonons, permittivity and Born charges with their ground state (60 atoms, 12 k-points, further k-points of its own for the field's response): 6.8 min on 16 vCPUs (AMD EPYC).", "pydefect, finite-size charge corrections, 22 runs: 2 to 6 s each on 4 vCPUs, summing to 60 s.", "Its runs, timed or not, include those on the perfect crystal, and the semilocal search for the defect's structures."]}}